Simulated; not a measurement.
{"formula": "C17H15CuNO4", "space_group": "P-1", "property": "effective masses", "method": {"name": "r²SCAN+rVV10 without spin–orbit coupling or phonons, as the bare bands' conductivity masses, averaged over each edge's carriers at 300 K", "program": "The DFT code and BoltzTraP2 26.3.1"}, "notes": ["A carrier's mass is the harmonic mean over directions.", "The distance to the next band is the least at one k-point, among the states within 0.1 eV of the edge.", "The moments are held in their order, which a real crystal may have lost at 300 K. Another order, even of nearly the same energy, can halve or double a heavy mass.", "Values are capped at 50 mₑ. A heavier mass is only rough, and the interpolation's noise can make it far too light.", "Coordinates of k are in the reciprocal axes of the conventional cell.", "The remaining notes are on the crystal's structure and ground state.", "r²SCAN binds monovalent Cu in oxides too weakly against divalent Cu and the metal, by about 0.1 eV for each Cu atom in our test against measurement. So it makes Cu₂O unstable against CuO and Cu, though the real one is stable.", "Without a U, the gap in r²SCAN+rVV10 of a compound with moments on an open d shell can be several times too narrow.", "r²SCAN+rVV10 can choose the wrong magnetic order, or give one to a crystal that really has none."], "caution": "Some of these results are doubtful; see the notes after them.", "values": {"electron_mass_mₑ": "over 50", "electron_masses_by_direction_mₑ": {"along b": "over 50", "at 8° from a": "over 50", "normal to the ab plane": "over 50"}, "electron_density_of_states_mass_mₑ": 19, "effective_density_of_conduction_states_at_300_K_per_cm3": 2e+21, "conduction_bottom_at": "zone-boundary point k = (0.5, 0.5, 0.5)", "distance_to_the_next_conduction_band_of_its_spin_eV": 1.08, "hole_mass_mₑ": "over 50", "hole_masses_by_direction_mₑ": {"at 6° from c": "over 50", "at 15° from [110]": "over 50", "at 5° from [1−10]": "over 50"}, "hole_density_of_states_mass_mₑ": 19, "effective_density_of_valence_states_at_300_K_per_cm3": 2.1e+21, "valence_top_at": "zone-boundary point k = (0.5, 0.5, 0)", "distance_to_the_next_valence_band_of_its_spin_eV": 0.43}, "structure": {"cell": {"a": 7.85, "b": 8.444, "c": 11.784, "alpha": 74.2, "beta": 74.71, "gamma": 82.29}, "sites": [["N", "2i", 0.1429, 0.0232, 0.1894], ["H", "2i", -0.0111, 0.5387, 0.1647], ["H", "2i", -0.0015, 0.7463, 0.2772], ["H", "2i", 0.13, 0.4506, 0.5717], ["H", "2i", 0.119, 0.5982, 0.942], ["H", "2i", 0.2144, 0.2464, 0.1896], ["H", "2i", 0.3427, 0.5238, 0.5181], ["H", "2i", 0.2703, 0.8504, 0.8359], ["H", "2i", 0.2365, 0.4928, 0.6751], ["H", "2i", 0.3861, 0.4333, 0.0186], ["H", "2i", 0.4367, 0.044, 0.7612], ["H", "2i", 0.4377, 0.3344, 0.4048], ["H", "2i", 0.4084, 0.7028, 0.3194], ["H", "2i", 0.4379, 0.5009, 0.1955], ["H", "2i", 0.509, 0.7972, 0.4616], ["H", "2i", 0.4337, 0.8504, 0.6046], ["Cu", "2i", 0.0389, 0.998, 0.3861], ["C", "2i", 0.0537, 0.6522, 0.118], ["C", "2i", 0.0599, 0.7655, 0.1814], ["C", "2i", 0.1366, 0.7073, 0.5558], ["C", "2i", 0.1288, 0.6847, 0.9927], ["C", "2i", 0.1451, 0.9121, 0.1219], ["C", "2i", 0.2168, 0.5329, 0.5835], ["C", "2i", 0.2154, 0.8264, 0.9331], ["C", "2i", 0.2203, 0.1602, 0.1347], ["C", "2i", 0.2287, 0.9419, 0.9961], ["C", "2i", 0.2895, 0.1226, 0.477], ["C", "2i", 0.313, 0.2014, 0.0108], ["C", "2i", 0.3214, 0.0899, 0.9389], ["C", "2i", 0.3979, 0.3497, 0.9612], ["C", "2i", 0.4217, 0.1288, 0.8181], ["C", "2i", 0.4577, 0.2061, 0.4538], ["C", "2i", 0.4937, 0.3861, 0.8426], ["C", "2i", 0.5073, 0.2733, 0.7718], ["O", "2i", 0.0757, 0.7751, 0.6426], ["O", "2i", 0.1363, 0.7719, 0.4456], ["O", "2i", 0.192, 0.0936, 0.5835], ["O", "2i", 0.2583, 0.0897, 0.3865]], "relaxed_in": "r²SCAN+rVV10", "starting_structure": "a measured one from the Crystallography Open Database"}, "ground_state": {"method": "r²SCAN+rVV10", "program": "dft", "energy_above_hull_meV_per_atom": 166, "magnetic_order": "antiferromagnetic"}, "notes_on_the_results": {"notes": ["The conduction band comes within 0.02 eV of its bottom at the zone-boundary point k = (0.5, 0.5, 0) too.", "Electrons, whose edge lies at the zone-boundary point k = (0.5, 0.5, 0.5): 95 mₑ along b, 4100 at 8° from a and 96000 normal to the ab plane, with a harmonic mean of 280. Their band comes within 0.02 eV of that edge at the zone-boundary point k = (0.5, 0.5, 0), where the gap counts as direct. Their density-of-states mass, with all bands and valleys, is 18.7 mₑ. At the edge's own wavevector, the next band of its spin lies 1.21 eV higher. Among the states within 0.1 eV of the edge, that vertical distance falls to about 1.08 eV.", "Holes, whose edge lies at the zone-boundary point k = (0.5, 0.5, 0): 170 mₑ at 6° from c, 1300 at 15° from [110] and 2200 at 5° from [1−10], with a harmonic mean of 420. Their density-of-states mass, with all bands and valleys, is 19.0 mₑ. At the edge's own wavevector, the next band of its spin lies 0.45 eV lower. Among the states within 0.1 eV of the edge, that vertical distance falls to about 0.43 eV.", "HSE06 puts the conduction bottom at zone-boundary point k = (0, 0.5, 0), so the electrons' masses may differ from these.", "HSE06 puts the valence top at zone-boundary point k = (0, 0.5, 0), so the holes' masses may differ from these.", "The gap of these bands, 1.47 eV, is well under HSE06's, 3.34, but HSE06 can overstate the gaps of such compounds, so either may be the nearer.", "The remaining notes are on the crystal's structure and ground state.", "Its volume ends 7% smaller than in the measured structure from which it began. The calculation leaves out thermal and zero-point expansion."], "on_the_method": {"known_error": "We have no test on magnets or on crystals of molecules or on bands as narrow as its electrons' and holes', whose masses depend strongly on the functional, and whose real carriers often hop as small polarons."}}, "run_times": {"this_property": ["r²SCAN+rVV10 single point with band energies, 4 runs (76 atoms, 72 k-points, spin-polarised): from 93 s (bands at 36 k-points) to 4.8 min (bands at 320 k-points) on 16 vCPUs (AMD EPYC), summing to 12 min.", "BoltzTraP2, band interpolation and Boltzmann transport (76 atoms, 8 bands, 43 irreducible k-points): 3 s on 4 vCPUs (AMD EPYC).", "Together these used 3.3 vCPU-hours."]}}